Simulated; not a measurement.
{"formula": "Ba2TiO4", "space_group": "P2_1/c", "property": "core-level shift in X-ray photoemission", "of": {"line": "O 1s", "reference": "IrO₂, in space group 136"}, "method": {"name": "r²SCAN without spin–orbit coupling, with a core electron taken out of one atom in a supercell of 56 atoms, and the valence electrons relaxed (ΔSCF). Our own script subtracts the reference crystal's result", "program": "VASP 6.6.1, with our DFT code and pydefect 0.10.1 for a charged supercell's images", "known_error": "In our tests on 16 lines of oxides with a gap, 11 shifts were 0.4 to 1.5 eV above the measured ones, by 1.1 on average, and the others, which were Ti's and those of the narrow-gap Bi₂O₂Se, were up to 0.8 below them."}, "notes": ["The hole leaves the supercell charged. The screening part includes a correction of +0.56 eV for its periodic images, with the electrons' permittivity of 3.5 to 3.7 that our DFT code gives in r²SCAN.", "Counted from the valence band's top, as the known error's measurements of such crystals are too, a shift tells as much of that top as of the atom's charge. Counted from the Fermi level, as most spectra are, the line would lie higher by up to that top's real distance from the conduction band. The top is r²SCAN's, whose error differs between kinds of state, so a small shift between two crystals with unlike tops may be the functional's.", "The sites of O are numbered as the structure lists them, and a value without a site is the mean over its atoms.", "A positive shift is a higher binding energy than the reference's. The initial-state part is from the level's depth in the ground state, and the screening part is positive where the hole is screened less well than in the reference. Satellites, vibrations and surfaces are left out.", "The level's depth is from the crystal's own cell, and the screening part from two runs of the supercell with the same settings, with the hole and without. There the hole's atom is a species of its own, and the others may have softer PAW files.", "The reference was calculated at its measured structure.", "The remaining notes are on the crystal's structure and ground state.", "In a wide-gap oxide of Ti, V, Nb, Ta, Mo or W, the gap in r²SCAN is typically 0 to 15% below the measured edge of absorption, by our tests."], "structure": {"cell": {"a": 6.148, "b": 7.682, "c": 11.873, "beta": 117.45}, "sites": [["Ba", "4e", 0.0251, -0.0011, 0.3007], ["Ba", "4e", 0.3069, 0.1594, 0.0743], ["Ti", "4e", 0.3434, 0.72, 0.0828], ["O", "4e", 0.1424, 0.6755, 0.6375], ["O", "4e", 0.2591, 0.6813, 0.4281], ["O", "4e", 0.2791, 0.0091, 0.5655], ["O", "4e", 0.3336, 0.2397, 0.8116]], "relaxed_in": "r²SCAN", "starting_structure": "a measured one from the Crystallography Open Database"}, "values": {"binding_energy_from_the_valence_band_top_eV": 527.46, "binding_energy_shift_eV": -2.54, "initial_state_part_eV": -3.96, "screening_part_eV": 1.42, "binding_energy_from_the_valence_band_top_by_site_eV": {"O1": 527.47, "O2": 527.55, "O3": 527.36, "O4": 527.46}, "binding_energy_shift_by_site_eV": {"O1": -2.53, "O2": -2.45, "O3": -2.64, "O4": -2.54}, "initial_state_part_by_site_eV": {"O1": -3.95, "O2": -3.87, "O3": -4.06, "O4": -3.97}, "screening_part_by_site_eV": {"O1": 1.43, "O2": 1.42, "O3": 1.42, "O4": 1.43}, "counted_from": "the valence band's top", "reference_counted_from": "the Fermi level"}, "ground_state": {"method": "r²SCAN", "program": "our DFT code", "energy_above_hull_meV_per_atom": 0, "magnetic_order": "none"}, "run_times": {"this_property": ["Our DFT code, r²SCAN DFPT permittivity and Born charges with their ground state (28 atoms, 24 k-points, further k-points of its own for the field's response): 57 s on 16 vCPUs (AMD EPYC).", "pydefect, image-charge correction: 2 s on 4 vCPUs (AMD EPYC).", "Its runs, timed or not, include those on its reference."]}}